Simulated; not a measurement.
{"material": "amorphous Sn₀.₆Zr₀.₄O₂ on GaP", "family": "amorphous insulators on silicon, germanium and other cubic channels", "design": {"channel": "GaP", "host": "Sn", "guest": "Zr", "share": 0.4, "nitrogen": 0}, "what": "one periodic stack of amorphous Sn₀.₆Zr₀.₄O₂ and GaP(001), with two interfaces", "formula": "Ga48Sn24Zr16O92P40", "method": "A stack is periodic, with two abrupt interfaces on GaP(001), and has no native oxide, interlayer, hydrogen or fixed charge. Both of the channel's faces end in Ga. The insulator has just enough extra anions to take the electrons of the faces' cut bonds. The insulator was melted and quenched between the faces by the learned potential PET-MAD, with every mass set to 25 u, under restraints that keep the channel whole, its back bonds free of anions, the anions apart and the film unpolarised. Then r²SCAN relaxed it for up to about eight steps at one k-point, with the channel's inner planes held, and lined up the two sides by the potentials at their atoms. The insulator's edges are medians over 6 cells of the glass alone, which PET-MAD quenched and r²SCAN relaxed. They are from PBE0 with 1/ε∞ of exact exchange, in one snapshot of PET-MAD's zero-point and 300 K vibrations. The channel's edges are HSE06's at r²SCAN's lattice, with the valence edge raised as spin–orbit coupling raises r²SCAN's. The code is our DFT code, but for the channel's lattice and spin–orbit shift and the glass's ε∞, which are VASP's.", "check_against_measurements": {"summary": "This method failed its check, against internal photoemission from one group on 12 channels and photoemission from seven groups on silicon. Between channels, a change in the insulator's conduction edge over the channel's valence edge was 0.68 eV off (root mean square), where 0.5 was allowed and predicting no change gives 0.70. A change of insulator was 0.69 eV off for electrons, against 0.64, and 0.87 for holes, against 0.92. Without silica, both were about twice as far off as predicting no change. Against internal photoemission, the conduction edges of insulators other than silica lay 0.5 eV too low on silicon, on average, and 0.5 eV too high on germanium. Barriers for holes were 0.7 eV too high on average, and Al₂O₃'s and HfO₂'s on silicon 0.9 to 2.3 eV too high. Nine of the alloy channels weren't compared, SiGe among them. The channel's gap, which the barrier for electrons subtracts, is unchecked, as are the density, the permittivity and the bonds.", "properties": {}}, "caveats": ["The potential feels no long-range field, and it sets where the ions near the interface end up, and so the interface's dipole. Melting eight pairs again in r²SCAN moved their mean barriers by up to 0.7 eV, and the standard errors leave that out.", "A stack has a gap if r²SCAN gives it over 0.3 eV at its one k-point. The others are averaged in, and the mean is unsound if they are the majority.", "By our own rule, a cell is partly crystallised if its cations' strongest Bragg peak is over half a perfect crystal's. Glassy ones have 0.15 to 0.4 of it, and some lie between.", "The hybrid's gaps of these glasses can miss those of real films by about 2 eV either way. Silica's is 9.9 eV against a measured 8.9 (Afanas'ev and Stesmans, 2000)."], "this_stack": {"electron_barrier_ev": -0.836, "hole_barrier_ev": 2.869, "r2scan_gap_at_one_k_point_ev": 0.787}, "mean_of_all_stacks": {"electron_barrier_ev": -0.644, "hole_barrier_ev": 2.68, "percent_with_a_gap": 90.0}, "partly_crystallised": false, "strongest_bragg_peak_of_the_cations": 0.367, "mean_atom_of_the_channel_faces": {"bonds_to_insulator_anions": 2.062, "bonds_to_insulator_cations": 0.0, "bonds_along_the_face": 0.0, "share_with_under_four_bonds": 0.0}, "largest_force_left_ev_angstrom": 0.127, "quench_ps": 13.8, "structure_from_learned_potential": {"lattice_angstrom": [[10.9, 0.0, 0.0], [0.0, 10.9, 0.0], [0.0, 0.0, 31.133]], "sites_fractional": [["Ga", 0.0034, 0.0039, 0.4452], ["Ga", 0.2438, 0.2346, 0.4411], ["Ga", 0.9988, 0.4938, 0.4364], ["Ga", 0.2674, 0.7893, 0.4389], ["Ga", 0.4826, 0.0012, 0.4353], ["Ga", 0.7938, 0.2827, 0.4432], ["Ga", 0.5507, 0.5351, 0.4419], ["Ga", 0.7605, 0.7555, 0.4321], ["P", 0.1285, 0.3683, 0.3951], ["P", 0.373, 0.1323, 0.3912], ["P", 0.1218, 0.8818, 0.3939], ["P", 0.3833, 0.632, 0.402], ["P", 0.6353, 0.3778, 0.3987], ["P", 0.8816, 0.1292, 0.3984], ["P", 0.6205, 0.8782, 0.3944], ["P", 0.8836, 0.6273, 0.3911], ["Ga", 0.0031, 0.2493, 0.351], ["Ga", 0.2489, 0.0036, 0.3501], ["Ga", 0.0046, 0.7537, 0.3495], ["Ga", 0.2537, 0.5005, 0.354], ["Ga", 0.5051, 0.2564, 0.3518], ["Ga", 0.7519, 0.0046, 0.3528], ["Ga", 0.4994, 0.7505, 0.3511], ["Ga", 0.7529, 0.5013, 0.3509], ["P", 0.125, 0.125, 0.3063], ["P", 0.375, 0.375, 0.3063], ["P", 0.125, 0.625, 0.3063], ["P", 0.375, 0.875, 0.3063], ["P", 0.625, 0.125, 0.3063], ["P", 0.875, 0.375, 0.3063], ["P", 0.625, 0.625, 0.3063], ["P", 0.875, 0.875, 0.3063], ["Ga", 0.0, 0.0, 0.2626], ["Ga", 0.25, 0.25, 0.2626], ["Ga", 0.0, 0.5, 0.2626], ["Ga", 0.25, 0.75, 0.2626], ["Ga", 0.5, 0.0, 0.2626], ["Ga", 0.75, 0.25, 0.2626], ["Ga", 0.5, 0.5, 0.2626], ["Ga", 0.75, 0.75, 0.2626], ["P", 0.125, 0.375, 0.2188], ["P", 0.375, 0.125, 0.2188], ["P", 0.125, 0.875, 0.2188], ["P", 0.375, 0.625, 0.2188], ["P", 0.625, 0.375, 0.2188], ["P", 0.875, 0.125, 0.2188], ["P", 0.625, 0.875, 0.2188], ["P", 0.875, 0.625, 0.2188], ["Ga", 0.0, 0.25, 0.1751], ["Ga", 0.25, 0.0, 0.1751], ["Ga", 0.0, 0.75, 0.1751], ["Ga", 0.25, 0.5, 0.1751], ["Ga", 0.5, 0.25, 0.1751], ["Ga", 0.75, 0.0, 0.1751], ["Ga", 0.5, 0.75, 0.1751], ["Ga", 0.75, 0.5, 0.1751], ["P", 0.125, 0.125, 0.1313], ["P", 0.375, 0.375, 0.1313], ["P", 0.125, 0.625, 0.1313], ["P", 0.375, 0.875, 0.1313], ["P", 0.625, 0.125, 0.1313], ["P", 0.875, 0.375, 0.1313], ["P", 0.625, 0.625, 0.1313], ["P", 0.875, 0.875, 0.1313], ["Ga", 0.0026, 0.9928, 0.0842], ["Ga", 0.2525, 0.2457, 0.0866], ["Ga", 0.0041, 0.4957, 0.0876], ["Ga", 0.248, 0.7513, 0.0864], ["Ga", 0.5001, 0.0054, 0.0884], ["Ga", 0.7478, 0.2465, 0.0865], ["Ga", 0.5009, 0.5018, 0.0882], ["Ga", 0.7542, 0.7485, 0.0869], ["P", 0.1264, 0.3671, 0.0433], ["P", 0.3829, 0.1279, 0.0416], ["P", 0.1311, 0.8684, 0.0368], ["P", 0.3762, 0.6253, 0.0447], ["P", 0.6222, 0.3786, 0.0437], ["P", 0.8626, 0.1094, 0.0429], ["P", 0.625, 0.8804, 0.0477], ["P", 0.8862, 0.625, 0.0439], ["Ga", 0.9799, 0.2468, 0.0058], ["Ga", 0.2806, 0.9835, 0.9967], ["Ga", 0.0259, 0.7178, 0.9923], ["Ga", 0.2518, 0.4988, 0.0015], ["Ga", 0.4766, 0.2842, 0.9981], ["Ga", 0.7469, 0.977, 0.994], ["Ga", 0.4929, 0.7675, 0.0058], ["Ga", 0.7693, 0.4853, 0.0042], ["O", 0.9357, 0.501, 0.8754], ["O", 0.3717, 0.4073, 0.9728], ["O", 0.6424, 0.6165, 0.8027], ["O", 0.6621, 0.7442, 0.627], ["O", 0.3526, 0.3742, 0.7248], ["O", 0.3619, 0.9157, 0.4659], ["O", 0.1984, 0.0431, 0.8712], ["Sn", 0.5581, 0.6055, 0.6406], ["Sn", 0.6131, 0.1493, 0.9014], ["O", 0.6859, 0.4806, 0.6594], ["Sn", 0.7794, 0.7127, 0.9411], ["O", 0.0012, 0.2318, 0.8699], ["Sn", 0.6001, 0.0363, 0.6845], ["O", 0.2984, 0.1252, 0.635], ["O", 0.1804, 0.5386, 0.6714], ["O", 0.3162, 0.323, 0.4838], ["Sn", 0.3409, 0.2208, 0.6905], ["O", 0.8056, 0.5598, 0.5749], ["O", 0.9669, 0.6852, 0.9365], ["Zr", 0.35, 0.1406, 0.8467], ["Zr", 0.0517, 0.4113, 0.6902], ["Sn", 0.9365, 0.9737, 0.6474], ["Zr", 0.6607, 0.9022, 0.5947], ["Zr", 0.1471, 0.2253, 0.6032], ["O", 0.1378, 0.4941, 0.8262], ["O", 0.2595, 0.1188, 0.5542], ["O", 0.7419, 0.7077, 0.7229], ["O", 0.6906, 0.7861, 0.5382], ["O", 0.2864, 0.5742, 0.5446], ["O", 0.5189, 0.1953, 0.6835], ["O", 0.9603, 0.7259, 0.5371], ["O", 0.5067, 0.9469, 0.6368], ["O", 0.8454, 0.357, 0.7048], ["O", 0.1709, 0.8051, 0.4896], ["Sn", 0.7566, 0.7428, 0.8297], ["Zr", 0.3912, 0.3977, 0.5329], ["Sn", 0.8094, 0.5502, 0.708], ["Zr", 0.0912, 0.1316, 0.7466], ["Sn", 0.2554, 0.4041, 0.7798], ["O", 0.251, 0.5831, 0.762], ["O", 0.3976, 0.8762, 0.9705], ["O", 0.859, 0.8701, 0.4602], ["O", 0.9934, 0.3479, 0.6302], ["O", 0.2104, 0.0902, 0.9612], ["O", 0.3735, 0.6345, 0.6401], ["Sn", 0.3139, 0.6356, 0.7058], ["Zr", 0.9042, 0.3578, 0.9179], ["O", 0.6968, 0.0632, 0.8441], ["Sn", 0.3738, 0.0099, 0.5941], ["O", 0.0901, 0.3889, 0.9272], ["O", 0.7029, 0.7865, 0.8879], ["O", 0.9934, 0.0664, 0.699], ["O", 0.8419, 0.8426, 0.9804], ["Sn", 0.8761, 0.1172, 0.8486], ["Zr", 0.5892, 0.4267, 0.8219], ["Sn", 0.9296, 0.695, 0.6062], ["O", 0.5118, 0.2757, 0.5505], ["O", 0.4248, 0.7552, 0.7813], ["O", 0.9142, 0.1611, 0.786], ["O", 0.1683, 0.274, 0.6706], ["O", 0.2983, 0.5412, 0.8923], ["O", 0.1598, 0.0937, 0.4627], ["O", 0.5284, 0.4955, 0.4994], ["O", 0.6247, 0.2554, 0.7863], ["Zr", 0.1378, 0.1884, 0.9156], ["O", 0.8735, 0.3657, 0.9846], ["Sn", 0.1096, 0.8961, 0.8431], ["O", 0.6775, 0.8648, 0.7921], ["O", 0.9955, 0.0062, 0.5099], ["O", 0.0937, 0.3266, 0.7483], ["Zr", 0.1079, 0.5699, 0.9045], ["O", 0.4724, 0.0304, 0.89], ["Sn", 0.8223, 0.413, 0.6162], ["O", 0.7569, 0.5337, 0.9475], ["Zr", 0.3172, 0.6612, 0.8327], ["Zr", 0.9092, 0.1736, 0.5461], ["Sn", 0.6556, 0.6044, 0.5336], ["O", 0.913, 0.5557, 0.6536], ["O", 0.5056, 0.2612, 0.8586], ["O", 0.6748, 0.6417, 0.4667], ["O", 0.0534, 0.2728, 0.5491], ["O", 0.2697, 0.0853, 0.7265], ["O", 0.5298, 0.9278, 0.7313], ["Zr", 0.6194, 0.1489, 0.5265], ["Zr", 0.3141, 0.9135, 0.7586], ["O", 0.1559, 0.6076, 0.9712], ["O", 0.2298, 0.8093, 0.8054], ["O", 0.505, 0.6289, 0.7057], ["O", 0.4336, 0.0316, 0.8001], ["O", 0.7473, 0.0015, 0.6471], ["O", 0.9964, 0.8032, 0.6541], ["Sn", 0.127, 0.6526, 0.5229], ["O", 0.9791, 0.1888, 0.9505], ["O", 0.8025, 0.4159, 0.7969], ["O", 0.7622, 0.0245, 0.5492], ["O", 0.7825, 0.2071, 0.4965], ["O", 0.5372, 0.2684, 0.9435], ["O", 0.427, 0.7615, 0.8723], ["O", 0.2794, 0.8121, 0.7085], ["O", 0.5394, 0.5432, 0.5798], ["O", 0.0844, 0.6042, 0.5868], ["Sn", 0.2443, 0.5438, 0.6083], ["O", 0.8589, 0.8649, 0.5921], ["O", 0.0024, 0.0905, 0.6026], ["O", 0.1155, 0.564, 0.4696], ["O", 0.6587, 0.0121, 0.9444], ["O", 0.2782, 0.8806, 0.5642], ["O", 0.5797, 0.4748, 0.881], ["O", 0.2798, 0.371, 0.5927], ["Sn", 0.8612, 0.8764, 0.5241], ["O", 0.2609, 0.2351, 0.8029], ["Zr", 0.5117, 0.8605, 0.9137], ["Sn", 0.5827, 0.7416, 0.7518], ["Sn", 0.7862, 0.2628, 0.756], ["O", 0.7816, 0.2675, 0.582], ["O", 0.1539, 0.7317, 0.873], ["Sn", 0.6106, 0.0436, 0.7866], ["O", 0.53, 0.0081, 0.5595], ["O", 0.1318, 0.9955, 0.7855], ["O", 0.2959, 0.2671, 0.894], ["O", 0.922, 0.6939, 0.8166], ["O", 0.5595, 0.1033, 0.4715], ["O", 0.8837, 0.4076, 0.4641], ["O", 0.4094, 0.4745, 0.8154], ["O", 0.5927, 0.7373, 0.9585], ["Sn", 0.9614, 0.5147, 0.8078], ["Sn", 0.2211, 0.9799, 0.5119], ["O", 0.775, 0.2359, 0.8917], ["Zr", 0.4212, 0.4021, 0.905], ["O", 0.9695, 0.539, 0.7409], ["O", 0.7159, 0.0911, 0.7347], ["O", 0.9372, 0.9449, 0.8555]]}, "structure_after_r2scan": {"lattice_angstrom": [[10.9, 0.0, 0.0], [0.0, 10.9, 0.0], [0.0, 0.0, 31.133]], "sites_fractional": [["Ga", 0.9997, 0.0042, 0.4437], ["Ga", 0.2393, 0.2342, 0.4395], ["Ga", 0.9946, 0.492, 0.4362], ["Ga", 0.2645, 0.7899, 0.438], ["Ga", 0.4784, 0.0009, 0.435], ["Ga", 0.7891, 0.2832, 0.4417], ["Ga", 0.5463, 0.5359, 0.4405], ["Ga", 0.7581, 0.7552, 0.4312], ["P", 0.1253, 0.3688, 0.3948], ["P", 0.3709, 0.1321, 0.3909], ["P", 0.1191, 0.8815, 0.3933], ["P", 0.3805, 0.6332, 0.4017], ["P", 0.6317, 0.3781, 0.3982], ["P", 0.8782, 0.1295, 0.3977], ["P", 0.6176, 0.8787, 0.3947], ["P", 0.8821, 0.6269, 0.3912], ["Ga", 0.0013, 0.2484, 0.3504], ["Ga", 0.248, 0.0026, 0.3495], ["Ga", 0.003, 0.7523, 0.349], ["Ga", 0.2524, 0.5002, 0.3535], ["Ga", 0.5038, 0.2554, 0.3512], ["Ga", 0.7505, 0.0033, 0.3522], ["Ga", 0.4985, 0.7501, 0.3508], ["Ga", 0.7515, 0.5004, 0.3505], ["P", 0.125, 0.125, 0.3063], ["P", 0.375, 0.375, 0.3063], ["P", 0.125, 0.625, 0.3063], ["P", 0.375, 0.875, 0.3063], ["P", 0.625, 0.125, 0.3063], ["P", 0.875, 0.375, 0.3063], ["P", 0.625, 0.625, 0.3063], ["P", 0.875, 0.875, 0.3063], ["Ga", 0.0, 0.0, 0.2626], ["Ga", 0.25, 0.25, 0.2626], ["Ga", 0.0, 0.5, 0.2626], ["Ga", 0.25, 0.75, 0.2626], ["Ga", 0.5, 0.0, 0.2626], ["Ga", 0.75, 0.25, 0.2626], ["Ga", 0.5, 0.5, 0.2626], ["Ga", 0.75, 0.75, 0.2626], ["P", 0.125, 0.375, 0.2188], ["P", 0.375, 0.125, 0.2188], ["P", 0.125, 0.875, 0.2188], ["P", 0.375, 0.625, 0.2188], ["P", 0.625, 0.375, 0.2188], ["P", 0.875, 0.125, 0.2188], ["P", 0.625, 0.875, 0.2188], ["P", 0.875, 0.625, 0.2188], ["Ga", 0.0, 0.25, 0.1751], ["Ga", 0.25, 0.0, 0.1751], ["Ga", 0.0, 0.75, 0.1751], ["Ga", 0.25, 0.5, 0.1751], ["Ga", 0.5, 0.25, 0.1751], ["Ga", 0.75, 0.0, 0.1751], ["Ga", 0.5, 0.75, 0.1751], ["Ga", 0.75, 0.5, 0.1751], ["P", 0.125, 0.125, 0.1313], ["P", 0.375, 0.375, 0.1313], ["P", 0.125, 0.625, 0.1313], ["P", 0.375, 0.875, 0.1313], ["P", 0.625, 0.125, 0.1313], ["P", 0.875, 0.375, 0.1313], ["P", 0.625, 0.625, 0.1313], ["P", 0.875, 0.875, 0.1313], ["Ga", 0.0021, 0.9923, 0.0845], ["Ga", 0.2516, 0.2459, 0.0867], ["Ga", 0.0031, 0.4955, 0.0871], ["Ga", 0.2476, 0.7508, 0.0865], ["Ga", 0.4994, 0.0055, 0.0884], ["Ga", 0.7477, 0.2458, 0.0866], ["Ga", 0.5006, 0.5012, 0.0882], ["Ga", 0.7535, 0.749, 0.087], ["P", 0.1237, 0.3648, 0.0422], ["P", 0.3802, 0.126, 0.041], ["P", 0.1286, 0.8655, 0.0364], ["P", 0.3744, 0.6235, 0.0443], ["P", 0.6202, 0.3763, 0.0431], ["P", 0.8593, 0.1055, 0.0424], ["P", 0.6232, 0.8795, 0.047], ["P", 0.8831, 0.6241, 0.0427], ["Ga", 0.9763, 0.2433, 0.0052], ["Ga", 0.2772, 0.9808, 0.9967], ["Ga", 0.0228, 0.7155, 0.9912], ["Ga", 0.2494, 0.4976, 0.0012], ["Ga", 0.4735, 0.2821, 0.998], ["Ga", 0.7435, 0.9733, 0.9927], ["Ga", 0.4903, 0.7656, 0.0058], ["Ga", 0.7666, 0.4824, 0.0034], ["O", 0.9293, 0.4958, 0.8737], ["O", 0.3681, 0.4044, 0.9718], ["O", 0.6372, 0.6114, 0.8016], ["O", 0.6571, 0.7441, 0.627], ["O", 0.3463, 0.3677, 0.7233], ["O", 0.3563, 0.9166, 0.4658], ["O", 0.1906, 0.0353, 0.87], ["Sn", 0.5526, 0.605, 0.6395], ["Sn", 0.6058, 0.1439, 0.9007], ["O", 0.6784, 0.477, 0.6575], ["Sn", 0.776, 0.7076, 0.9408], ["O", 0.9946, 0.2254, 0.8684], ["Sn", 0.5918, 0.0297, 0.6835], ["O", 0.2898, 0.1203, 0.6333], ["O", 0.1726, 0.5359, 0.6698], ["O", 0.3114, 0.3235, 0.4822], ["Sn", 0.331, 0.2148, 0.6892], ["O", 0.8008, 0.56, 0.5733], ["O", 0.9631, 0.6798, 0.9352], ["Zr", 0.3423, 0.1345, 0.846], ["Zr", 0.044, 0.4073, 0.6884], ["Sn", 0.9291, 0.9736, 0.6461], ["Zr", 0.6545, 0.9012, 0.5932], ["Zr", 0.142, 0.2234, 0.6007], ["O", 0.1296, 0.4834, 0.8233], ["O", 0.2539, 0.1178, 0.5526], ["O", 0.7342, 0.7009, 0.721], ["O", 0.6849, 0.7861, 0.5373], ["O", 0.2814, 0.5773, 0.5443], ["O", 0.5089, 0.1873, 0.6825], ["O", 0.9557, 0.7285, 0.537], ["O", 0.4998, 0.9426, 0.6352], ["O", 0.8351, 0.3508, 0.7038], ["O", 0.164, 0.8052, 0.4884], ["Sn", 0.7522, 0.7383, 0.8289], ["Zr", 0.3846, 0.3989, 0.5309], ["Sn", 0.8016, 0.5428, 0.7072], ["Zr", 0.0814, 0.1255, 0.7465], ["Sn", 0.2493, 0.3982, 0.7783], ["O", 0.2443, 0.577, 0.76], ["O", 0.3939, 0.8725, 0.9696], ["O", 0.8553, 0.8706, 0.4596], ["O", 0.9833, 0.3462, 0.6288], ["O", 0.2041, 0.0839, 0.9601], ["O", 0.3678, 0.63, 0.6388], ["Sn", 0.3071, 0.6306, 0.7044], ["Zr", 0.896, 0.3531, 0.9175], ["O", 0.6906, 0.0583, 0.8424], ["Sn", 0.3673, 0.0075, 0.5923], ["O", 0.0822, 0.3833, 0.9258], ["O", 0.6987, 0.779, 0.8869], ["O", 0.9827, 0.0673, 0.6978], ["O", 0.8402, 0.8417, 0.9776], ["Sn", 0.8691, 0.1113, 0.8479], ["Zr", 0.5812, 0.4211, 0.821], ["Sn", 0.9227, 0.6952, 0.6057], ["O", 0.5035, 0.277, 0.5499], ["O", 0.4188, 0.7499, 0.7798], ["O", 0.9052, 0.1562, 0.7851], ["O", 0.164, 0.2754, 0.667], ["O", 0.2911, 0.5339, 0.8904], ["O", 0.1543, 0.0941, 0.4613], ["O", 0.5212, 0.4981, 0.4982], ["O", 0.6155, 0.2503, 0.785], ["Zr", 0.1296, 0.1818, 0.9154], ["O", 0.8701, 0.3622, 0.9837], ["Sn", 0.1028, 0.8888, 0.8419], ["O", 0.673, 0.8588, 0.7906], ["O", 0.9926, 0.0064, 0.5098], ["O", 0.0885, 0.3188, 0.7455], ["Zr", 0.1024, 0.5641, 0.9045], ["O", 0.4664, 0.0241, 0.888], ["Sn", 0.8146, 0.4127, 0.6141], ["O", 0.7542, 0.5281, 0.9459], ["Zr", 0.3142, 0.6574, 0.8329], ["Zr", 0.9032, 0.1726, 0.5443], ["Sn", 0.6507, 0.6049, 0.5317], ["O", 0.9042, 0.5553, 0.6527], ["O", 0.4978, 0.2546, 0.8576], ["O", 0.6728, 0.6399, 0.4659], ["O", 0.0469, 0.2717, 0.5474], ["O", 0.2582, 0.0798, 0.7249], ["O", 0.5228, 0.9199, 0.7298], ["Zr", 0.6142, 0.1513, 0.5258], ["Zr", 0.3066, 0.9079, 0.7572], ["O", 0.1529, 0.6041, 0.9696], ["O", 0.2264, 0.805, 0.8047], ["O", 0.4982, 0.6239, 0.7045], ["O", 0.4261, 0.0269, 0.7981], ["O", 0.7399, 0.0016, 0.646], ["O", 0.9912, 0.8043, 0.6529], ["Sn", 0.1218, 0.6546, 0.5223], ["O", 0.9708, 0.1846, 0.9495], ["O", 0.7947, 0.4105, 0.7949], ["O", 0.7562, 0.0244, 0.5481], ["O", 0.778, 0.2054, 0.4952], ["O", 0.5297, 0.2613, 0.9427], ["O", 0.4234, 0.7559, 0.8716], ["O", 0.2735, 0.8071, 0.7069], ["O", 0.5371, 0.5467, 0.5785], ["O", 0.0786, 0.6072, 0.5866], ["Sn", 0.2371, 0.5419, 0.6071], ["O", 0.8515, 0.8649, 0.5916], ["O", 0.9954, 0.0899, 0.6016], ["O", 0.1097, 0.5612, 0.4706], ["O", 0.6529, 0.0057, 0.9425], ["O", 0.2701, 0.8797, 0.5627], ["O", 0.5702, 0.4683, 0.8798], ["O", 0.2722, 0.3703, 0.5905], ["Sn", 0.8568, 0.8778, 0.5231], ["O", 0.2544, 0.2286, 0.8014], ["Zr", 0.5066, 0.8561, 0.9141], ["Sn", 0.5771, 0.7346, 0.7512], ["Sn", 0.7769, 0.2567, 0.7549], ["O", 0.7724, 0.2682, 0.5799], ["O", 0.1478, 0.7244, 0.8708], ["Sn", 0.6036, 0.0364, 0.7857], ["O", 0.5247, 0.0088, 0.5587], ["O", 0.1228, 0.9869, 0.7843], ["O", 0.2873, 0.2608, 0.8927], ["O", 0.9156, 0.6881, 0.8137], ["O", 0.5518, 0.1055, 0.4716], ["O", 0.8777, 0.4074, 0.4637], ["O", 0.403, 0.4703, 0.8131], ["O", 0.5906, 0.7344, 0.9582], ["Sn", 0.9539, 0.5081, 0.8067], ["Sn", 0.2133, 0.9798, 0.51], ["O", 0.768, 0.2296, 0.8908], ["Zr", 0.4132, 0.3944, 0.9052], ["O", 0.9622, 0.5318, 0.7396], ["O", 0.7069, 0.0854, 0.7337], ["O", 0.9299, 0.9383, 0.8528]]}, "definitions": "The barrier for holes is the channel's valence edge less the insulator's, and that for electrons is the insulator's conduction edge less the channel's. By our own rule, the glass's valence edge passes over one filled level for every 20 anions, which in oxides usually puts it 0.2 to 0.7 eV under the highest, and with nitrogen can put it further. Its conduction edge passes over up to as many empty levels that are spread over fewer than ten atoms.", "run_times": ["r²SCAN and HSE06 on the channel's crystal in our DFT code (8 atoms): 15 s on 16 vCPUs (AMD EPYC).", "melt, quench and vibrations of the glass with PET-MAD, 6 runs (105 atoms): 2,007 to 2,516 s each on 4 vCPUs (AMD EPYC).", "r²SCAN relaxation of the glass in our DFT code, 6 runs (105 atoms): 172 to 466 s each on 16 vCPUs (AMD EPYC, Intel Xeon).", "levels of the glass in our DFT code, once with HSE06 and twice with dielectric-dependent PBE0, 6 runs (105 atoms): 337 to 797 s each on 16 vCPUs (AMD EPYC, Intel Xeon).", "melt and quench of the insulator on the channel with PET-MAD, 10 runs (220 atoms): 513 to 1,322 s each on 16 vCPUs (AMD EPYC, Intel Xeon).", "r²SCAN relaxation of the stack in our DFT code, 10 runs (220 atoms): 139 to 476 s each on 16 vCPUs (Intel Xeon)."]}